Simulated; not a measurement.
{"formula": "Li8NpTe6", "space_group": "R-3", "property": "a calculation that gave no result", "of": {"calculation": "an absorption spectrum", "settings": {"gap": "HSE06", "wavelength": 589, "thickness": 500}}, "method": {"name": "an absorption spectrum, for the crystal as relaxed in r²SCAN+rVV10", "program": "dft"}, "notes": ["The remaining notes are on the crystal's structure and ground state.", "A partly filled 5f shell has several states in r²SCAN, and a calculation can end in one that is up to 0.1 eV per atom above the lowest, with another gap and another ranking of the magnetic orders.", "The ground state's moments on neptunium are the spins alone, without the orbital moments that spin–orbit coupling brings. The real moments on neptunium, and their order, may be quite different, or they may vanish.", "With moments on an open 5f shell, the gap in r²SCAN+rVV10 was typically one to two thirds of HSE06's in our tests, both without spin–orbit coupling, which may narrow them.", "With spin–orbit coupling a gap in r²SCAN+rVV10 is usually too narrow, so it needn't be nearer the real one than the gap without.", "r²SCAN+rVV10 can choose the wrong magnetic order, or give one to a crystal that really has none."], "caution": "The crystal's structure or ground state is in some doubt; see the notes after the results.", "structure": {"cell": {"a": 7.734, "c": 21.604}, "sites": [["Li", "6c", 0, 0, 0.3343], ["Li", "18f", 0.0043, 0.3277, 0.2096], ["Np", "3a", 0, 0, 0], ["Te", "18f", 0.0041, 0.3288, 0.0794]], "relaxed_in": "r²SCAN+rVV10", "starting_structure": "a calculated one from the Alexandria database"}, "ground_state": {"method": "r²SCAN+rVV10", "program": "dft", "energy_above_hull_meV_per_atom": 43, "magnetic_order": "antiferromagnetic"}, "notes_on_the_results": {"notes": ["It was stopped before it finished.", "The remaining notes are on the crystal's structure and ground state.", "The ground state's band edges weren't searched for again with spin–orbit coupling, so its gap with that may be too wide."]}, "run_times": {"this_calculation": ["r²SCAN+rVV10 single point with independent-particle optics, unfinished (30 atoms, 64 k-points, 160 empty bands, spin-polarised): 5.0 h on 16 vCPUs (Intel Xeon)."]}}